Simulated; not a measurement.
{"property": "binding energies and charge levels of a defect pair", "host": "monoclinic HfO₂", "formula": "HfO2", "space_group": "P2_1/c", "defect": "Sn on a site of Hf next to Zr on a site of Hf", "symbol": "Sn_Hf–Zr_Hf", "method": "The defects' values and the gaps are calculated by DFT, and not measured. The main ones are the hybrid HSE06's, with PBE0's and r²SCAN's beside them where those were obtained. The program is the DFT code, a plane-wave PAW code, at 420 eV, with one mean-value k-point in each supercell. In every functional the cell is held at r²SCAN's lattice, and the host's sites and the distances between them are r²SCAN's. At each charge r²SCAN relaxed many starts in the small cell (sites, bonds made or broken, spins and random moves), and the best of those in the main cell. HSE06 then relaxed the best few at the charges that might be stable, with further starts where a carrier might settle on one atom. PBE0, whose gap is wider, relaxed HSE06's lowest states again. Charged cells have Kumagai and Oba's correction (Phys. Rev. B 89, 195205), by our own code, with the static permittivity. Band edges are the perfect crystal's in the same functional, a hybrid's from a coarse mesh plus r²SCAN's change to a fine one, and they aren't shifted to the measured gap. As a check of the size, r²SCAN's lowest structures were relaxed again in the large cell. There is no spin–orbit coupling, dispersion term or vibrational energy. Each run's spin is collinear and fixed. Open shells with no net spin were tried only on dangling bonds in a covalent crystal, or where some moments had turned over by themselves. Holes on separate anions were mostly tried only with parallel spins, so their net spin is undecided.", "known_error": "Against 60 measured levels of pairs, most of them in Si and none a deep one in an oxide, this method's HSE06 missed by 0.09 eV on average and by at most 0.42, so close levels or spins may be in the wrong order, and 14 of the 60 came out metastable or at or beyond a band's edge. Against 18 measured binding energies HSE06 missed by 0.21 eV on average and by at most 0.74, nearly always binding too strongly. Other functionals' values weren't checked against measurements. Levels in wide-gap oxides and nitrides are probably less sure, since they move with the share of exact exchange. The large cell moved about 95% of r²SCAN's levels and bindings by 0.09 eV or less, though it tends to move a layered host's further. Searching 61 defects again, with three times the random moves, found a lower state in HSE06 for 5 of them, by 0.2 to 0.5 eV, and at 7 of 183 stable charges.", "definitions": "The two parts are nearest neighbours of their kinds of site, and an interstitial lies beside its partner or on an atom beside it. A binding energy is the separate parts' energy less the pair's, so it's positive where they attract. At a fixed charge the parts share it in the cheapest way that their counted states allow, which may leave a hole (h⁺) or an electron (e⁻) to the crystal. At a given Fermi level each has its own stable charge, and electrons come and go at that level. A neutral defect is the lowest of its neutral state and its charged ones with their carriers given to the crystal, at the band's edge or self-trapped. Each charge has the lowest sites, shape and spin that were found for it, so a level may join states on unlike sites. Levels are thermodynamic. Stable charges, structures and unlabelled values are HSE06's. A level at or just beyond an edge is of a localised state, and may lie inside the real gap, above all where HSE06's is too narrow. Another functional's values are for the same charges, from its own valence band, and may lie outside its own gap. They're left out where no such state was obtained in it, or its lowest isn't counted. A state isn't counted if a carrier has over 30% of its weight spread on the far half of the atoms, so shallow, hydrogen-like levels are missing, and such a donor or acceptor shows as charged across the gap. Nor is one in which the host breaks down at an extreme charge, by joining its anions with more holes than the parts bring or by further atoms leaving their sites, though most that have a milder charge's shape do count, as do most pairs with v_O at +2. Such states weren't searched in full. A state's energy is its cell's less the perfect cell's, with its electrons exchanged at the valence band's top and no reservoir for its atoms. Its nearest atoms are in Å from its middle. An atom's moment is the spin in its share of the cell, which can be a neighbour's dangling bond's. A small v is a vacancy.", "band_gap_eV": {"HSE06": 5.69, "PBE0": 6.45, "r2SCAN": 4.59}, "binding_energies": {"at_fixed_charge": [{"reaction": "Sn_Hf(0) + Zr_Hf(0) → Sn_Hf–Zr_Hf(0)", "binding_eV": {"HSE06": 0.0, "PBE0": 0.0, "r2SCAN": 0.01, "r2SCAN_in_the_large_cell": 0.01}}, {"reaction": "Sn_Hf(-2) + Zr_Hf(0) → Sn_Hf–Zr_Hf(-2)", "binding_eV": {"HSE06": 0.06, "PBE0": 0.06, "r2SCAN": 0.06, "r2SCAN_in_the_large_cell": 0.04}}], "by_fermi_level_in_HSE06": [{"fermi_level": "the host's own trapped hole's", "reaction": "Sn_Hf(+1) + Zr_Hf(0) + e⁻ → Sn_Hf–Zr_Hf(0)", "binding_eV": {"HSE06": -0.05}}, {"fermi_level": "mid-gap", "reaction": "Sn_Hf(0) + Zr_Hf(0) → Sn_Hf–Zr_Hf(0)", "binding_eV": {"HSE06": 0.0}}, {"fermi_level": "the conduction band's bottom", "reaction": "Sn_Hf(-2) + Zr_Hf(-1) → Sn_Hf–Zr_Hf(-2) + e⁻", "binding_eV": {"HSE06": -0.05}}], "between_neutral_defects_in_HSE06": {"binding_eV": {"HSE06": 0.0}, "with_their_carriers_in_the_crystal": []}, "further_apart_in_r2SCAN": {"charge": 0, "about": "Some pairings beyond nearest neighbours, on the nearest pair's kinds of site, each relaxed once at its spin, with no search. A negative energy means that it's bound more strongly.", "pairings": [{"sites_apart_Å": 4.54, "energy_above_the_nearest_pair_eV": {"r2SCAN": 0.01}}]}}, "stable_charges_in_HSE06": [0, -2], "charge_transition_levels": [{"transition": "(0/-2)", "above_valence_band_eV": {"HSE06": 4.51, "PBE0": 4.91, "r2SCAN": 3.79, "r2SCAN_in_the_large_cell": 3.8}, "below_conduction_band_in_HSE06_eV": 1.17}], "levels_of_metastable_charges_between": [{"transition": "(0/-1)", "above_valence_band_eV": {"HSE06": 4.74, "r2SCAN": 3.99}, "below_conduction_band_in_HSE06_eV": 0.94}, {"transition": "(-1/-2)", "above_valence_band_eV": {"HSE06": 4.28, "r2SCAN": 3.6}, "below_conduction_band_in_HSE06_eV": 1.4}], "parts_alone": {"Sn_Hf": {"stable_charges_in_HSE06": [1, 0, -2], "charge_transition_levels": [{"transition": "(+1/0)", "above_valence_band_eV": {"HSE06": 0.16, "PBE0": 0.54}, "below_conduction_band_in_HSE06_eV": 5.53}, {"transition": "(0/-2)", "above_valence_band_eV": {"HSE06": 4.54, "PBE0": 4.94, "r2SCAN": 3.82, "r2SCAN_in_the_large_cell": 3.82}, "below_conduction_band_in_HSE06_eV": 1.15}], "levels_of_metastable_charges_between": [{"transition": "(0/-1)", "above_valence_band_eV": {"HSE06": 4.76, "PBE0": 5.17, "r2SCAN": 4.01, "r2SCAN_in_the_large_cell": 4.01}, "below_conduction_band_in_HSE06_eV": 0.92}, {"transition": "(-1/-2)", "above_valence_band_eV": {"HSE06": 4.31, "PBE0": 4.71, "r2SCAN": 3.62, "r2SCAN_in_the_large_cell": 3.63}, "below_conduction_band_in_HSE06_eV": 1.37}]}, "Zr_Hf": {"stable_charges_in_HSE06": [0, -1], "charge_transition_levels": [{"transition": "(0/-1)", "above_valence_band_eV": {"HSE06": 5.58, "PBE0": 5.99, "r2SCAN": 4.71}, "below_conduction_band_in_HSE06_eV": 0.11}]}}, "states": [{"method": "HSE06", "charge": 0, "stable_for_fermi_levels_eV": [0.0, 4.51], "net_spin_μB": 0, "structure": "One Sn lies on a 7-fold site of Hf, with 7 O at 2.03 to 2.39 Å. One Zr lies on a 7-fold site of Hf, with 7 O at 2.04 to 2.26 Å. Those two atoms are 3.89 Å apart.", "energy_eV": {"HSE06": 21235.331}, "of_which_Kumagai_Oba_correction_eV": 0, "nearest_atoms": ["Sn -1.42 -1.31 0.24", "Zr 1.42 1.31 -0.24", "O 0.29 -2.36 0.49", "O -0.31 0.21 -0.54", "O 0.26 2.83 0.48", "O -2.10 -2.68 -1.19", "O -0.69 -0.61 2.09", "O -2.99 -0.18 1.14", "O 0.69 1.97 -2.13", "O 2.11 -0.16 1.17", "O 3.01 2.44 -1.22", "O -2.52 -2.82 1.39", "O 2.54 -0.24 -1.45", "O 2.58 2.37 1.39", "O -2.62 -0.18 -1.50"]}, {"method": "HSE06", "charge": -1, "stable_for_fermi_levels_eV": null, "net_spin_μB": 1, "structure": "One Sn lies on a 7-fold site of Hf, with 7 O at 2.06 to 2.51 Å. One Zr lies on a 7-fold site of Hf, with 7 O at 2.01 to 2.27 Å. Those two atoms are 3.87 Å apart. Its largest moments, in μB, are 0.40 on Sn and 0.10 on O.", "energy_eV": {"HSE06": 21240.072}, "of_which_Kumagai_Oba_correction_eV": 0.232}, {"method": "HSE06", "charge": -2, "stable_for_fermi_levels_eV": [4.51, 5.69], "net_spin_μB": 0, "structure": "One Sn lies on a 7-fold site of Hf, with 7 O at 2.13 to 2.61 Å. One Zr lies on a 7-fold site of Hf, with 7 O at 1.97 to 2.27 Å. Those two atoms are 3.86 Å apart.", "energy_eV": {"HSE06": 21244.356}, "of_which_Kumagai_Oba_correction_eV": 0.629, "nearest_atoms": ["Sn -1.38 -1.33 0.23", "Zr 1.38 1.33 -0.23", "O -0.32 0.40 -0.53", "O 0.24 2.89 0.48", "O 0.45 -2.35 0.54", "O 0.67 1.99 -2.16", "O 2.98 2.44 -1.20", "O 2.06 -0.15 1.22", "O -0.72 -0.60 2.25", "O 2.47 -0.26 -1.42", "O 2.53 2.37 1.43", "O -2.31 -2.94 -1.40", "O -2.78 -3.00 1.51", "O -3.27 -0.03 1.37", "O -2.78 -0.10 -1.60"], "next_state_found": {"method": "HSE06", "higher_by_eV": {"HSE06": 0.03}, "net_spin_μB": 0, "structure": "One Sn lies on a 7-fold site of Hf, with 7 O at 2.13 to 2.60 Å. One Zr lies on a 7-fold site of Hf, with 7 O at 2.01 to 2.26 Å. Those two atoms are 3.46 Å apart."}}, {"method": "HSE06", "charge": -3, "stable_for_fermi_levels_eV": null, "net_spin_μB": 1, "structure": "One Sn lies on a 7-fold site of Hf, with 7 O at 2.13 to 2.61 Å. One Zr lies on a 7-fold site of Hf, with 7 O at 2.09 to 2.32 Å. Those two atoms are 4.09 Å apart. Its largest moments, in μB, are 0.38 on Zr.", "energy_eV": {"HSE06": 21250.255}, "of_which_Kumagai_Oba_correction_eV": 1.188}, {"method": "HSE06", "charge": -4, "stable_for_fermi_levels_eV": null, "net_spin_μB": 0, "structure": "One Sn lies on a 7-fold site of Hf, with 7 O at 2.12 to 2.60 Å. One Zr lies on a 7-fold site of Hf, with 7 O at 2.08 to 2.35 Å. Those two atoms are 3.95 Å apart.", "energy_eV": {"HSE06": 21256.29}, "of_which_Kumagai_Oba_correction_eV": 1.858}, {"method": "HSE06", "charge": -5, "stable_for_fermi_levels_eV": null, "net_spin_μB": 1, "structure": "One Sn lies on a 7-fold site of Hf, with 7 O at 2.10 to 2.71 Å. One Zr lies on a 7-fold site of Hf, with 7 O at 2.13 to 2.32 Å. Those two atoms are 3.31 Å apart. Its largest moments, in μB, are 0.37 on Zr.", "energy_eV": {"HSE06": 21262.697}, "of_which_Kumagai_Oba_correction_eV": 2.778}, {"method": "HSE06", "charge": -6, "stable_for_fermi_levels_eV": null, "net_spin_μB": 0, "structure": "One Sn lies on a 7-fold site of Hf, with 6 O at 2.09 to 2.62 Å. One Zr lies 0.31 Å from a 7-fold site of Hf, with 7 O at 2.16 to 2.39 Å. Those two atoms are 3.35 Å apart.", "energy_eV": {"HSE06": 21269.128}, "of_which_Kumagai_Oba_correction_eV": 3.83}], "search": {"charges_tried": [-6, -5, -4, -3, -2, -1, 0, 1], "r2SCAN_relaxations_in_the_small_cell": 388, "r2SCAN_relaxations_in_the_main_cell": 43, "HSE06_relaxations": 23}, "host_crystal": {"lattice": "relaxed in r²SCAN", "primitive_cell_Å": ["5.1140 0.0000 -0.0063", "0.0000 5.1815 0.0000", "-0.8642 0.0000 5.2243"], "atoms_Å": ["Hf 0.8923 0.2168 1.5230", "Hf 3.3574 4.9648 3.6950", "Hf 3.7896 2.8075 1.0828", "Hf 0.4602 2.3740 4.1351", "O -0.1845 3.8465 2.7241", "O 4.4343 1.3350 2.4938", "O 4.0022 1.2557 5.1060", "O 0.2476 3.9258 0.1120", "O 1.6318 0.8613 3.4243", "O 2.6180 4.3202 1.7937", "O 2.1859 3.4521 4.4058", "O 2.0639 1.7294 0.8121"], "static_permittivity_in_r2SCAN_xx_yy_zz": [19.8, 18.3, 15.0], "supercells": {"small": {"atoms": 96, "nearest_image_Å": 10.6}, "main": {"atoms": 144, "nearest_image_Å": 12.4, "matrix": [[-1, 2, -1], [1, 2, 1], [2, -1, -1]], "k_point": [0.23, -0.23, -0.208]}, "large": {"atoms": 288, "nearest_image_Å": 15.9}}}, "notes_on_the_results": {"notes_with_values_in_HSE06_unless_they_name_another_method": ["In HSE06 the host traps a hole by itself, 0.10 eV from the band's edge, so a further one that a defect holds no more than 0.05 eV deeper isn't counted."]}, "run_times": ["search of many r²SCAN relaxations, four at a time, in the small cell, 10 runs (96 atoms): 1,111 to 4,028 s each on 16 vCPUs (AMD EPYC, Intel Xeon).", "r²SCAN relaxation, in the main cell, 45 runs: 79 to 556 s each on 8 vCPUs (AMD EPYC, Intel Xeon).", "HSE06 band edges, in the primitive cell (12 atoms): 17 s on 32 vCPUs (AMD EPYC).", "r²SCAN band edges, in the primitive cell, 2 runs (12 atoms): 8 to 42 s each on 32 vCPUs (AMD EPYC).", "HSE06 relaxation, in the main cell, 24 runs: 7 to 25 s each on one H100.", "r²SCAN relaxation, in the large cell: 94 s on 32 vCPUs (AMD EPYC).", "r²SCAN relaxation, in the large cell, 2 runs: 7 s each on one H100.", "PBE0 relaxation, in the main cell, 4 runs: 6 to 18 s each on one H100.", "PBE0 band edges, in the primitive cell (12 atoms): 15 s on 32 vCPUs (AMD EPYC)."]}